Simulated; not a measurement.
{"material": "Ru₂Si on diamond(001)", "family": "contacts to diamond", "design": {"semiconductor": "diamond", "face": "(001)", "contact": "Ru2Si", "termination": null}, "name": "Ru₂Si on diamond(001)", "semiconductor": "diamond", "semiconductor_face": "(001)", "contact": "Ru2Si", "contact_structure": "Co₂Si type", "contact_space_group": "Pnma", "spin": "none, so any magnetic order is left out", "terminating_element": null, "segregated_element": null, "method": "Periodic cells of alternating semiconductor and contact, each with two interfaces and its own orientation of the contact, which takes the strain. The learned potential PET-MAD chose each cell's endings and arrangement. Our DFT code then relaxed all but the semiconductor's middle in r²SCAN (PAW, 480 eV). A barrier joins r²SCAN's Fermi level to the bulk's HSE06 band edges through the electrostatic potential in that middle, with spin–orbit coupling in the valence edge. It and the interface energy are means of the cell's two interfaces. The interface energy is against the bulk semiconductor and the strained contact, whose strain energy is the learned potential's, at the chemical potentials given, which are in the middle of any range that is left free, and against the pure element for any added atoms. That with no reservoir has each cell at the potentials that favour it least, of those that the two crystals allow. A relaxation has settled once its forces are under 0.12 eV/Å and the next step promises under 0.03 eV, or once they are under 0.35 eV/Å and two steps have gained under 0.03 eV.", "check_against_measurements": {"summary": "This method failed its comparison with measurements on such contacts. Against published hole barriers of 38 contacts on bare or terminated diamond, it was 0.62 eV off (root mean square), and 0.31 eV too high on average. The difference between two contacts or terminations was 0.66 eV off, which ties with the 0.67 eV of predicting none. Compounds and interface energies are unchecked. That comparison came before terminated faces were made to keep their order, and a rerun of most of those cases was no better. The calculated gap is 5.30 eV, against a measured 5.47 (as quoted by Baumann and Nemanich, Journal of Applied Physics 83, 2072, 1998). So these values are this method's, and aren't known to be a real contact's.", "properties": {}}, "notes": ["with one cell, the barrier is that of the arrangement found, and another search could give a different one", "every interface is clean and at 0 K; the search lets the outer 3 to 4 Å of each crystal mix, which for a reactive metal can take up most or all of the contact, as that may be only 11 Å thick", "the search is short and can miss the lowest arrangement, and the barriers have no image lowering or band bending", "the k-mesh is shifted to leave out the zone's centre, so states at a band's very edge aren't sampled; a negative barrier means that the Fermi level lies in the band, and its size is rough", "VASP supplied the band edges' small steps from the k-mesh to the true extrema, and the spin–orbit shift"], "electron_barrier_eV": 4.53, "hole_barrier_eV": 0.76, "hse06_band_gap_eV": 5.3, "interface_energy_J_per_m2": 3.93, "interface_energy_with_no_reservoir_J_per_m2": 3.93, "values_are": "means over the cells", "cells_without_a_result": 0, "barrier_standard_error_eV": 0.14, "barrier_standard_error_is": "from the 0.14 eV by which such a contact's cells usually scatter", "chemical_potentials_against_the_elements_eV": {"C": 0.0, "Ru": -0.3, "Si": -0.6}, "cells": [{"contact_face": "(010)", "contact_strains_percent": [2.1, -4.3], "area_angstrom2": 38.0, "formula": "C132Ru32Si16", "electron_barrier_eV": 4.53, "hole_barrier_eV": 0.76, "interface_energy_J_per_m2": 3.93, "k_mesh": [6, 4, 1], "largest_force_eV_per_angstrom": 0.349, "relaxation_settled": true, "thickest_mixed_layer_angstrom": 0.0, "contact_atoms": 48, "contact_atoms_over_3.6_angstrom_from_the_semiconductors": 36, "structure_from_the_learned_potential": {"lattice_angstrom": [[5.035, 0.0, 0.0], [0.0, 7.553, 0.0], [-2.457, 0.069, 36.521]], "species": ["Si", "Si", "Ru", "Ru", "Ru", "Ru", "Ru", "Ru", "Si", "Si", "Ru", "Ru", "C", "C", "C", "C", "C", "C", "C", "C", "C", "C", "C", "C", "C", "C", "C", "C", "C", "C", "C", "C", "C", "C", "C", "C", "C", "C", "C", "C", "C", "C", "C", "C", "C", "C", "C", "C", "C", "C", "C", "C", "C", "C", "C", "C", "C", "C", "C", "C", "C", "C", "C", "C", "C", "C", "C", "C", "C", "C", "C", "C", "C", "C", "C", "C", "C", "C", "C", "C", "C", "C", "C", "C", "C", "C", "C", "C", "C", "C", "C", "C", "C", "C", "C", "C", "C", "C", "C", "C", "C", "C", "C", "C", "C", "C", "C", "C", "C", "C", "C", "C", "C", "C", "C", "C", "C", "C", "C", "C", "C", "C", "C", "C", "C", "C", "C", "C", "C", "C", "C", "C", "C", "C", "C", "C", "C", "C", "C", "C", "C", "C", "C", "C", "Ru", "Ru", "Si", "Si", "Ru", "Ru", "Ru", "Ru", "Ru", "Ru", "Si", "Si", "Ru", "Si", "Ru", "Ru", "Ru", "Si", "Si", "Si", "Ru", "Ru", "Ru", "Ru", "Ru", "Si", "Ru", "Ru", "Ru", "Si", "Si", "Si", "Ru", "Ru", "Ru", "Ru"], "cartesian_positions_angstrom": [[0.942, 0.102, -12.783], [3.46, 2.37, -12.78], [0.829, 2.567, -12.681], [2.538, 4.705, -12.798], [3.348, 7.418, -12.664], [0.021, 5.314, -12.774], [1.603, 6.306, -10.841], [4.043, 3.71, -10.816], [1.447, 3.809, -10.686], [4.174, 6.304, -10.614], [2.487, 1.394, -10.598], [5.019, 1.104, -10.5], [3.709, 1.268, -8.916], [1.29, 1.248, -8.907], [3.345, 6.301, -8.835], [3.355, 3.771, -8.822], [1.706, 3.769, -8.813], [1.7, 6.292, -8.801], [1.307, 2.505, -8.034], [3.725, 2.507, -8.03], [3.703, 0.019, -8.034], [1.311, -0.001, -8.028], [1.344, 5.031, -8.01], [3.682, 5.037, -8.013], [5.029, 5.036, -7.2], [5.035, 2.531, -7.172], [5.026, 7.529, -7.179], [2.517, 2.483, -7.066], [2.512, 0.034, -7.064], [2.515, 5.034, -7.024], [5.04, 3.776, -6.27], [5.028, 1.251, -6.265], [5.022, 6.283, -6.27], [2.511, 3.767, -6.186], [2.513, 1.261, -6.187], [2.521, 6.306, -6.197], [3.784, 3.772, -5.344], [1.249, 3.776, -5.338], [3.778, 6.295, -5.334], [3.782, 1.261, -5.331], [1.245, 1.263, -5.336], [1.247, 6.303, -5.347], [3.786, 7.556, -4.442], [1.25, 7.558, -4.443], [3.786, 5.032, -4.448], [1.247, 2.521, -4.448], [3.788, 2.519, -4.448], [1.252, 5.038, -4.453], [2.518, 0.0, -3.561], [2.518, 2.518, -3.561], [2.518, 5.036, -3.561], [0.0, 0.0, -3.561], [0.0, 2.518, -3.561], [0.0, 5.036, -3.561], [2.518, 1.259, -2.67], [2.518, 3.777, -2.67], [2.518, 6.294, -2.67], [0.0, 1.259, -2.67], [0.0, 3.777, -2.67], [5.036, 6.294, -2.67], [3.777, 6.294, -1.78], [3.777, 1.259, -1.78], [3.777, 3.777, -1.78], [1.259, 6.294, -1.78], [1.259, 1.259, -1.78], [1.259, 3.777, -1.78], [3.777, 7.553, -0.89], [3.777, 2.518, -0.89], [3.777, 5.036, -0.89], [1.259, 7.553, -0.89], [1.259, 2.518, -0.89], [1.259, 5.036, -0.89], [0.0, 5.036, 0.0], [0.0, 0.0, 0.0], [0.0, 2.518, 0.0], [2.518, 5.036, 0.0], [2.518, 0.0, 0.0], [2.518, 2.518, 0.0], [0.0, 6.294, 0.89], [0.0, 1.259, 0.89], [0.0, 3.777, 0.89], [2.518, 6.294, 0.89], [2.518, 1.259, 0.89], [2.518, 3.777, 0.89], [1.259, 3.777, 1.78], [1.259, 6.294, 1.78], [1.259, 1.259, 1.78], [3.777, 3.777, 1.78], [3.777, 6.294, 1.78], [3.777, 1.259, 1.78], [1.259, 5.036, 2.67], [1.259, 7.553, 2.67], [1.259, 2.518, 2.67], [3.777, 5.036, 2.67], [3.777, 7.553, 2.67], [3.777, 2.518, 2.67], [2.518, 2.518, 3.561], [2.518, 5.036, 3.561], [2.518, 0.0, 3.561], [5.036, 2.518, 3.561], [5.036, 5.036, 3.561], [5.036, 0.0, 3.561], [2.518, 6.293, 4.448], [2.516, 1.259, 4.451], [2.52, 3.778, 4.448], [-0.003, 6.292, 4.455], [-0.001, 1.259, 4.456], [-0.004, 3.78, 4.455], [3.764, 6.293, 5.342], [1.269, 6.29, 5.34], [3.769, 1.26, 5.345], [3.765, 3.779, 5.339], [1.268, 3.777, 5.335], [1.264, 1.258, 5.342], [3.759, 5.035, 6.232], [1.274, 5.032, 6.228], [3.765, 2.525, 6.227], [1.273, -0.005, 6.23], [3.766, 7.548, 6.232], [1.269, 2.522, 6.228], [0.001, 5.032, 7.07], [0.002, 7.54, 7.081], [-0.004, 2.529, 7.075], [2.52, -0.002, 7.162], [2.518, 2.512, 7.158], [2.514, 5.035, 7.168], [5.026, 1.262, 7.911], [0.002, 6.252, 7.952], [-0.007, 3.815, 7.954], [2.51, 3.751, 8.072], [2.519, 6.311, 8.074], [2.512, 1.256, 8.09], [1.157, 1.254, 8.897], [3.861, 1.263, 8.905], [1.197, 3.786, 8.927], [1.2, 6.286, 8.922], [3.824, 3.778, 8.924], [3.846, 6.276, 8.928], [0.814, 7.549, 9.692], [0.807, 2.514, 9.706], [4.194, 2.515, 9.719], [4.202, 7.551, 9.725], [1.225, 5.041, 9.802], [3.838, 5.022, 9.808], [2.534, 5.19, 11.395], [0.03, 4.891, 11.492], [3.352, 7.538, 11.504], [1.106, 2.466, 11.572], [3.528, 2.58, 11.713], [0.89, 7.544, 11.728], [2.482, 0.982, 13.663], [4.188, 6.423, 13.553], [5.006, 1.593, 13.707], [1.684, 3.723, 13.573], [1.557, 6.191, 13.668], [4.089, 3.924, 13.678], [2.661, 5.356, 15.67], [3.535, 0.136, 15.647], [0.869, 7.436, 15.67], [0.142, 4.794, 15.673], [3.389, 2.698, 15.676], [1.022, 2.465, 15.666], [1.568, 6.209, 17.697], [4.091, 3.928, 17.699], [2.441, 1.006, 17.671], [4.961, 1.574, 17.675], [4.202, 6.457, 17.694], [1.689, 3.684, 17.702], [2.642, 5.357, 19.74], [3.515, 0.153, 19.712], [0.88, 7.456, 19.718], [0.124, 4.789, 19.741], [3.4, 2.679, 19.716], [0.998, 2.433, 19.714], [1.551, 6.23, 21.761], [4.067, 3.902, 21.754], [2.422, 1.01, 21.736], [4.945, 1.57, 21.741], [4.214, 6.478, 21.744], [1.698, 3.664, 21.741]]}, "structure_relaxed_in_r2scan": {"lattice_angstrom": [[5.035, 0.0, 0.0], [0.0, 7.553, 0.0], [-2.82, 0.061, 36.411]], "species": ["Si", "Si", "Ru", "Ru", "Ru", "Ru", "Ru", "Ru", "Si", "Si", "Ru", "Ru", "C", "C", "C", "C", "C", "C", "C", "C", "C", "C", "C", "C", "C", "C", "C", "C", "C", "C", "C", "C", "C", "C", "C", "C", "C", "C", "C", "C", "C", "C", "C", "C", "C", "C", "C", "C", "C", "C", "C", "C", "C", "C", "C", "C", "C", "C", "C", "C", "C", "C", "C", "C", "C", "C", "C", "C", "C", "C", "C", "C", "C", "C", "C", "C", "C", "C", "C", "C", "C", "C", "C", "C", "C", "C", "C", "C", "C", "C", "C", "C", "C", "C", "C", "C", "C", "C", "C", "C", "C", "C", "C", "C", "C", "C", "C", "C", "C", "C", "C", "C", "C", "C", "C", "C", "C", "C", "C", "C", "C", "C", "C", "C", "C", "C", "C", "C", "C", "C", "C", "C", "C", "C", "C", "C", "C", "C", "C", "C", "C", "C", "C", "C", "Ru", "Ru", "Si", "Si", "Ru", "Ru", "Ru", "Ru", "Ru", "Ru", "Si", "Si", "Ru", "Si", "Ru", "Ru", "Ru", "Si", "Si", "Si", "Ru", "Ru", "Ru", "Ru", "Ru", "Si", "Ru", "Ru", "Ru", "Si", "Si", "Si", "Ru", "Ru", "Ru", "Ru"], "cartesian_positions_angstrom": [[1.136, 0.103, -12.663], [3.654, 2.368, -12.692], [1.029, 2.573, -12.71], [2.758, 4.703, -12.716], [3.569, 7.407, -12.654], [0.238, 5.282, -12.719], [1.822, 6.283, -10.784], [4.306, 3.704, -10.728], [1.764, 3.684, -10.707], [4.373, 6.323, -10.585], [2.593, 1.394, -10.672], [5.11, 1.103, -10.552], [3.745, 1.27, -8.923], [1.314, 1.236, -8.916], [3.326, 6.302, -8.836], [3.364, 3.776, -8.833], [1.68, 3.754, -8.801], [1.699, 6.283, -8.777], [1.313, 2.489, -8.031], [3.739, 2.503, -8.04], [3.712, 0.026, -8.046], [1.316, 0.002, -8.028], [1.342, 5.017, -8.01], [3.686, 5.025, -8.026], [5.035, 5.038, -7.202], [5.04, 2.532, -7.178], [5.034, 7.525, -7.182], [2.524, 2.47, -7.073], [2.521, 0.028, -7.062], [2.521, 5.028, -7.024], [5.036, 3.775, -6.273], [5.029, 1.253, -6.273], [5.03, 6.284, -6.266], [2.524, 3.756, -6.197], [2.518, 1.252, -6.19], [2.52, 6.299, -6.188], [3.788, 3.77, -5.342], [1.253, 3.779, -5.344], [3.785, 6.295, -5.334], [3.785, 1.256, -5.338], [1.246, 1.256, -5.341], [1.25, 6.298, -5.34], [3.787, 7.554, -4.448], [1.247, 7.554, -4.449], [3.784, 5.03, -4.45], [1.247, 2.519, -4.456], [3.787, 2.515, -4.45], [1.251, 5.036, -4.45], [2.518, 0.0, -3.561], [2.518, 2.518, -3.561], [2.518, 5.036, -3.561], [0.0, 0.0, -3.561], [0.0, 2.518, -3.561], [0.0, 5.036, -3.561], [2.518, 1.259, -2.67], [2.518, 3.777, -2.67], [2.518, 6.294, -2.67], [0.0, 1.259, -2.67], [0.0, 3.777, -2.67], [5.036, 6.294, -2.67], [3.777, 6.294, -1.78], [3.777, 1.259, -1.78], [3.777, 3.777, -1.78], [1.259, 6.294, -1.78], [1.259, 1.259, -1.78], [1.259, 3.777, -1.78], [3.777, 7.553, -0.89], [3.777, 2.518, -0.89], [3.777, 5.036, -0.89], [1.259, 7.553, -0.89], [1.259, 2.518, -0.89], [1.259, 5.036, -0.89], [0.0, 5.036, 0.0], [0.0, 0.0, 0.0], [0.0, 2.518, 0.0], [2.518, 5.036, 0.0], [2.518, 0.0, 0.0], [2.518, 2.518, 0.0], [0.0, 6.294, 0.89], [0.0, 1.259, 0.89], [0.0, 3.777, 0.89], [2.518, 6.294, 0.89], [2.518, 1.259, 0.89], [2.518, 3.777, 0.89], [1.259, 3.777, 1.78], [1.259, 6.294, 1.78], [1.259, 1.259, 1.78], [3.777, 3.777, 1.78], [3.777, 6.294, 1.78], [3.777, 1.259, 1.78], [1.259, 5.036, 2.67], [1.259, 7.553, 2.67], [1.259, 2.518, 2.67], [3.777, 5.036, 2.67], [3.777, 7.553, 2.67], [3.777, 2.518, 2.67], [2.518, 2.518, 3.561], [2.518, 5.036, 3.561], [2.518, 0.0, 3.561], [5.036, 2.518, 3.561], [5.036, 5.036, 3.561], [5.036, 0.0, 3.561], [2.524, 6.293, 4.444], [2.524, 1.259, 4.448], [2.526, 3.777, 4.442], [0.009, 6.294, 4.456], [0.008, 1.258, 4.456], [0.006, 3.777, 4.455], [3.77, 6.293, 5.337], [1.28, 6.289, 5.342], [3.774, 1.259, 5.342], [3.77, 3.78, 5.336], [1.281, 3.779, 5.336], [1.275, 1.261, 5.344], [3.769, 5.035, 6.228], [1.275, 5.032, 6.232], [3.773, 2.524, 6.227], [1.272, -0.005, 6.231], [3.774, 7.548, 6.231], [1.273, 2.524, 6.232], [0.003, 5.036, 7.079], [0.005, 7.545, 7.087], [0.001, 2.534, 7.085], [2.525, 0.003, 7.163], [2.527, 2.512, 7.159], [2.525, 5.034, 7.164], [5.046, 1.266, 7.919], [0.007, 6.257, 7.955], [0.008, 3.818, 7.962], [2.534, 3.753, 8.066], [2.525, 6.312, 8.075], [2.532, 1.256, 8.095], [1.189, 1.265, 8.903], [3.88, 1.264, 8.918], [1.223, 3.801, 8.918], [1.21, 6.287, 8.923], [3.832, 3.784, 8.934], [3.85, 6.267, 8.937], [0.821, 7.557, 9.674], [0.842, 2.533, 9.685], [4.203, 2.511, 9.728], [4.231, 7.542, 9.732], [1.213, 5.051, 9.807], [3.817, 5.02, 9.812], [2.463, 5.172, 11.442], [-0.054, 4.884, 11.561], [3.204, 7.505, 11.481], [0.816, 2.591, 11.594], [3.295, 2.582, 11.639], [0.724, 7.554, 11.683], [2.317, 0.994, 13.609], [4.019, 6.42, 13.542], [4.837, 1.578, 13.613], [1.527, 3.708, 13.602], [1.417, 6.176, 13.56], [3.942, 3.912, 13.602], [2.457, 5.343, 15.63], [3.349, 0.118, 15.61], [0.717, 7.431, 15.605], [-0.061, 4.788, 15.648], [3.241, 2.678, 15.629], [0.833, 2.441, 15.625], [1.427, 6.215, 17.643], [3.95, 3.895, 17.651], [2.312, 1.006, 17.63], [4.833, 1.546, 17.641], [4.042, 6.46, 17.645], [1.529, 3.669, 17.645], [2.464, 5.335, 19.676], [3.35, 0.126, 19.664], [0.734, 7.435, 19.66], [-0.058, 4.794, 19.667], [3.246, 2.673, 19.662], [0.825, 2.445, 19.654], [1.426, 6.224, 21.693], [3.939, 3.903, 21.684], [2.318, 0.998, 21.676], [4.836, 1.555, 21.661], [4.057, 6.466, 21.701], [1.53, 3.66, 21.68]]}}], "run_times": ["structure search with the learned potential PET-MAD, 2 runs (170 to 180 atoms): 830 to 1,136 s each on 16 vCPUs (AMD EPYC).", "r²SCAN relaxation in our DFT code (180 atoms): 1,389 s on 16 vCPUs (Intel Xeon).", "r²SCAN single point in our DFT code (180 atoms): 941 s on 16 vCPUs (AMD EPYC)."]}